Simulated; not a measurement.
{"formula": "CsBaPdO3", "space_group": "C2/m", "property": "band gap", "method": {"name": "HSE06, without phonons or spin–orbit coupling", "program": "dft", "known_error": "We have no test on such magnets, and in our tests on 44 magnetic insulators of 3d metals HSE06 missed the measured gap by 0.7 eV on average."}, "notes": ["Whether the gap is direct is judged in the zone of the magnetic cell, which is twice as large as the crystal's primitive cell and folds its bands.", "The remaining notes are on the crystal's structure and ground state.", "r²SCAN can choose the wrong magnetic order, or give one to a crystal that really has none."], "caution": "Some of these results are doubtful; see the notes after them.", "structure": {"cell": {"a": 14.257, "b": 4.057, "c": 8.422, "beta": 106.19}, "sites": [["Cs", "4i", 0.1423, 0, 0.0671], ["Ba", "4i", 0.1496, 0, 0.5789], ["Pd", "4i", 0.494, 0, 0.7189], ["O", "4i", 0.0055, 0, 0.3082], ["O", "4i", 0.351, 0, 0.6422], ["O", "4i", 0.3642, 0, 0.2135]], "relaxed_in": "r²SCAN", "starting_structure": "a calculated one from the Alexandria database"}, "values": {"band_gap_eV": 0.96, "gap_type": "direct", "least_direct_gap_eV": 0.96, "sizes_of_the_largest_moments_within_atomic_spheres_μB": {"Pd": 0.36, "O": 0.31}}, "ground_state": {"method": "r²SCAN", "program": "dft", "energy_above_hull_meV_per_atom": 81, "band_gap_eV": 0.12, "magnetic_order": "antiferromagnetic"}, "notes_on_the_results": {"notes": ["HSE06 can hold up moments and open a false gap in a compound of a 4d or 5d metal that is really a metal, as many ruthenates and molybdates are."]}, "run_times": {"this_property": ["HSE06 single point with band energies, 2 runs (24 atoms, 18 k-points, spin-polarised): 39 s (bands at 7 k-points) and 2.0 min (bands at 11 k-points) on 16 vCPUs.", "PBEsol+U single point (24 atoms, 8 k-points, spin-polarised): 16 s on 4 vCPUs (Intel Xeon).", "HSE06 single point (24 atoms, 18 k-points, spin-polarised): 33 s on 16 vCPUs (AMD EPYC).", "Together these used 52 vCPU-minutes."]}}